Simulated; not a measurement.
{"formula": "Ba4PbAt4", "space_group": "C2/m", "property": "electric field gradients and quadrupole couplings", "method": {"name": "r²SCAN+rVV10", "program": "dft", "known_error": "In our tests on 74 crystals, 83 quadrupole couplings of various elements lay typically 10% from the measured ones, and within 25% four times in five, though small ones can be far off."}, "notes": ["The gradients are for atoms at rest. Vzz is the tensor's principal value of largest size. A coupling is the size of eQVzz/h, for the isotope's tabulated quadrupole moment Q (Stone, IAEA, INDC(NDS)-0833, 2021). A site's number counts its element's sites in the structure's order.", "Spin–orbit coupling is left out, which can move the gradients at and beside Pb and At. In our tests it moved some heavy elements' by next to nothing, and Bi's in Bi₂Se₃ by over half.", "We haven't compared a gradient at Pb, At1 and At2 with measurement, so the known error doesn't cover it.", "The remaining notes are on the crystal's structure and ground state.", "Nearly all the compounds of At from which the hull is built are copies of like elements' compounds, so a missing competing phase is likelier than usual.", "Spin–orbit coupling, left out unless a result names it, is strong in At. In our r²SCAN tests it raised four astatides' formation energies by 0.2 eV per At atom, lowered KAtF₄'s by as much, and narrowed the astatides' gaps by up to 0.9 eV.", "The ground state's two gaps alone don't show whether spin–orbit coupling has inverted the bands.", "Without spin–orbit coupling, the gap in r²SCAN+rVV10 of a compound of Pb, Bi or Po can be far wider than the real one, as it is in PbTe and Bi₂Te₃.", "With spin–orbit coupling a gap in r²SCAN+rVV10 is usually too narrow, unless the bands are inverted, so it needn't be nearer the real one than the gap without."], "structure": {"cell": {"a": 16.621, "b": 5.134, "c": 12.125, "beta": 118.57}, "sites": [["Ba", "4i", 0.1832, 0, 0.2881], ["Ba", "4i", 0.4087, 0, 0.0937], ["Pb", "2a", 0, 0, 0], ["At", "4i", 0.1946, 0, 0.7875], ["At", "4i", 0.3987, 0, 0.5822]], "relaxed_in": "r²SCAN+rVV10", "starting_structure": "a guess, made by putting other elements into another crystal's structure, with its cell estimated from like compounds, by learned potentials and a fit to DFT's volumes"}, "values": {"sites": {"Ba1": {"Vzz_1e21_V_per_m2": -7.78, "asymmetry": 0.1, "Vzz_axis": "along its bonds to At and Pb", "isotope": "137Ba", "quadrupole_coupling_size_MHz": 44.4, "highest_NQR_line_MHz": 22.3}, "Ba2": {"Vzz_1e21_V_per_m2": 6.82, "asymmetry": 0.79, "Vzz_axis": "towards a neighbouring At", "isotope": "137Ba", "quadrupole_coupling_size_MHz": 38.9, "highest_NQR_line_MHz": 21.4}, "Pb": {"Vzz_1e21_V_per_m2": 7.27, "asymmetry": 0.13}, "At1": {"Vzz_1e21_V_per_m2": -13.5, "asymmetry": 0.55}, "At2": {"Vzz_1e21_V_per_m2": 8.54, "asymmetry": 0.15}}}, "ground_state": {"method": "r²SCAN+rVV10", "program": "dft", "energy_above_hull_meV_per_atom": 12, "magnetic_order": "none"}, "run_times": {"this_property": ["r²SCAN+rVV10 single point with electric field gradients (9 atoms, 108 k-points): 16 s on 16 vCPUs (Intel Xeon)."]}}